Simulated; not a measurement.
{"material": "amorphous SiO₂/largely crystalline HfO₂ with an oxide layer of Dy, at 3.6×10¹⁴ cations/cm²", "family": "thinner and thicker dipole layers between amorphous silica and largely crystalline hafnia", "design": {"dopant": "Dy", "codopant": null, "share": 50, "cations": 4}, "added_cations_1e14_per_cm2": {"Dy": 3.63}, "method": "Learned potentials made this structure. NEP89 quenched the two films, and PET-MAD relaxed them, and then, with every mass set to 25 u, melted the middle of the stack at 5000 K, held it at 3200 K for 4.5 ps, cooled it to 1400 K in 9 ps and then to 100 K, and relaxed it. r²SCAN in our DFT code at 500 eV (PAW, Γ point, dipole correction) then relaxed it for up to 12 steps, towards 0.12 eV/Å. Atoms tagged 0 stayed where the potentials put them, and those tagged 2 moved as one body. The undoped stacks' and crystalline oxides' values were calculated beforehand in our DFT code, with the same PAW files. A threshold shift is the vacuum step of a blank, which is the same stack with a layer of HfO₂, less this stack's. The learned potential is poor for open 4f shells, so it melted Y in place of Dy, and only the DFT relaxation tells the two apart. There Dy is trivalent, with its 4f electrons held in the core, so their levels are left out of the gap. The blank's layer has as many cations as this one. What HSE06 adds to the blank is taken from a blank with eight. No cell was tested for whether bonds still join the silica to the hafnia.", "check_against_measurements": "At this dose the method failed its check. With La, Al and Y, mean shifts from the blank were 0.165 V off, where predicting no shift gives 0.166, though the three came out in the measured order. From the stack with no layer, which wasn't the check's zero, they were 0.05 V off. The measured values were interpolated or scaled from other doses, and the other elements and quantities are unchecked at this one. Measured with Dy alone, in other stacks: about −0.25 V from a 1 nm cap, of which an unknown share reached the interface (Van Elshocht et al., Journal of Vacuum Science and Technology B 27, 209, 2009).", "limits": "There is no silicon channel, gate metal or fixed charge, and the layer was put at the interface by hand. The potentials have no explicit long-range electrostatics. PET-MAD's energies favour large dipoles more than r²SCAN's do, so it probably exaggerates differences between layers. The slab's free faces can set its gap. The melt's height is fixed by an assumed volume for each oxide, which the added thickness mostly repeats.", "note": "This is one small glass. Its step scatters from glass to glass by 0.6 to 1.2 V, depending on the layer, so only the mean of many is a prediction. A state's shares are as our DFT code divides it among the atoms, and another division would give other shares.", "caution": "Some of these results are doubtful; see the notes after them.", "zero_of_the_shifts": "The blank only adds HfO₂ to HfO₂, which should shift nothing, yet its vacuum step lies 0.21 ± 0.05 V from that of the stack with no layer, for an unknown cause. So the zero of these shifts is unsure by about that much, and those from the blank were mostly more negative than the measured ones. This layer's mean shift is negative from the blank and positive from the stack with no layer, so the calculation doesn't show which way it moves a threshold.", "threshold_shift_of_all_cells_V": {"mean": -0.096, "standard_error": 0.072, "cells": 127, "mean_from_the_stack_with_no_layer": 0.116}, "r2SCAN": {"vacuum_step_hafnia_less_silica_eV": -0.993, "slab_gap_eV": 4.47, "highest_filled_state_shares": {"O": 0.94, "Si": 0.04, "Hf": 0.01, "Dy": 0.01}, "lowest_empty_state_shares": {"O": 0.4, "Si": 0.0, "Hf": 0.6, "Dy": 0.0}, "threshold_shift_V": 0.005, "largest_force_left_eV_per_angstrom": 0.09, "dopants": {"Dy": {"effective_coordination_number": 5.04, "oxygen_bond_angstrom": 2.25, "share_of_its_oxygens_on_Si": 0.33, "share_of_its_oxygens_on_Hf": 0.78}}, "Si_O_Si_bridges": 44, "oxygens_on_one_Si": 8, "O_O_bonds": 0}, "structure_from_the_learned_potentials": {"cell_angstrom": [10.5, 10.5, 28.0], "elements": "O O O O O O Si O O O O Si O Si O O O O O O Si Si O O O Si O O Si Si O O Si O O O Si Si O O O Si O Si O Si O O O O O Si Si Si O O Si Si O Si O Si O Si O O O Si O O O Si O O O Hf O O O Hf Hf Hf O O O Hf Hf O O O O O O O O O O O Hf O O Hf O Hf O Hf O O Hf Hf O O Hf O O Hf Hf Hf O O O O O Hf Hf Hf O O O O O O Hf O O O Hf Hf O O Hf Hf O O Dy Dy Dy Dy O O O O O O", "tags": "1000110101101101010001000110101111010011010010111001100011011011001000101211222212112122121222211111122121122121211221122221211112122112111222121111111111", "positions_angstrom": [[2.319, 7.056, 16.857], [0.661, 9.747, 8.345], [6.392, 0.08, 6.081], [7.056, 6.276, 7.97], [7.364, 10.159, 11.071], [6.574, 4.362, 9.763], [3.548, 4.322, 8.592], [0.598, 2.178, 11.317], [1.014, 5.761, 5.722], [2.636, 8.478, 10.23], [8.17, 4.782, 14.57], [2.032, 4.522, 6.021], [3.965, 6.654, 11.813], [6.168, 9.711, 9.997], [0.21, 8.219, 6.227], [8.953, 2.405, 9.742], [8.786, 9.761, 7.07], [3.329, 5.291, 9.847], [6.623, 9.384, 8.495], [3.448, 2.837, 9.24], [7.683, 5.137, 8.901], [3.889, 8.191, 11.276], [4.848, 4.446, 7.623], [6.923, 8.059, 6.145], [3.56, 4.6, 5.37], [10.306, 5.958, 9.694], [4.78, 4.054, 11.65], [0.083, 6.417, 8.134], [1.79, 9.76, 9.601], [8.781, 2.547, 8.095], [9.255, 9.281, 16.726], [2.469, 4.609, 12.478], [0.586, 0.742, 12.08], [1.815, 0.804, 13.172], [0.452, 0.403, 5.967], [1.487, 6.716, 13.518], [10.4, 6.648, 6.524], [6.131, 1.59, 6.648], [0.238, 4.413, 10.012], [9.421, 6.218, 12.894], [1.228, 3.154, 5.572], [2.18, 5.25, 13.964], [7.602, 1.926, 7.207], [0.953, 1.858, 6.534], [0.418, 6.901, 10.902], [5.069, 4.354, 6.016], [8.691, 5.929, 9.908], [5.297, 8.444, 10.501], [6.872, 2.458, 11.551], [2.431, 1.623, 7.143], [10.278, 2.245, 7.588], [9.978, 3.187, 10.783], [6.37, 0.924, 11.624], [3.51, 1.493, 8.335], [5.62, 2.829, 5.696], [5.017, 1.381, 7.801], [8.512, 4.894, 12.984], [6.337, 3.946, 11.311], [8.871, 6.285, 6.037], [3.61, 5.135, 11.44], [0.881, 10.198, 10.881], [7.275, 6.494, 6.379], [7.083, 5.032, 12.247], [0.198, 7.11, 12.527], [2.263, 4.556, 7.633], [8.531, 4.134, 7.963], [5.354, 0.61, 10.34], [10.399, 9.663, 6.9], [6.222, 5.468, 5.624], [3.064, 0.186, 9.144], [9.79, 0.68, 13.099], [7.186, 9.444, 6.96], [2.285, 9.82, 17.342], [4.02, 10.186, 22.618], [5.917, 6.656, 16.658], [9.224, 7.86, 18.498], [9.256, 2.539, 20.617], [7.516, 7.746, 22.573], [7.522, 10.189, 22.621], [5.767, 3.787, 22.201], [5.918, 2.772, 18.417], [7.519, 1.128, 21.096], [0.388, 9.092, 18.743], [4.209, 9.133, 18.72], [4.018, 2.493, 22.568], [0.405, 0.059, 17.346], [4.022, 6.373, 21.095], [9.269, 0.009, 20.807], [10.487, 8.598, 13.118], [4.017, 4.936, 22.626], [7.631, 0.099, 15.083], [2.262, 2.533, 20.615], [0.522, 4.933, 22.63], [9.264, 7.787, 20.615], [5.771, 0.01, 20.803], [7.54, 1.31, 18.978], [9.231, 6.577, 16.809], [5.865, 1.328, 17.028], [2.061, 2.712, 18.416], [7.525, 6.676, 19.013], [0.234, 3.813, 18.261], [5.772, 9.038, 22.193], [5.765, 2.536, 20.612], [4.031, 5.638, 16.889], [7.517, 4.938, 22.63], [9.143, 2.695, 18.542], [1.672, 1.805, 16.662], [0.512, 2.491, 22.571], [9.266, 3.788, 22.205], [5.907, 7.886, 18.462], [5.771, 5.257, 20.811], [3.885, 1.619, 18.754], [7.519, 6.376, 21.1], [0.521, 6.626, 18.939], [3.833, 8.978, 12.693], [2.273, 9.035, 22.193], [0.523, 6.37, 21.098], [7.553, 0.092, 17.187], [0.511, 10.318, 15.268], [2.278, 7.782, 20.608], [7.512, 2.495, 22.573], [4.026, 7.744, 22.566], [9.27, 5.261, 20.818], [2.295, 8.142, 18.535], [4.019, 1.124, 21.093], [9.232, 9.613, 14.513], [9.275, 1.433, 16.951], [5.072, 4.038, 17.25], [0.518, 1.343, 19.002], [0.528, 7.741, 22.565], [7.756, 7.985, 14.551], [2.271, 5.255, 20.808], [9.27, 9.04, 22.198], [2.572, 4.45, 17.645], [7.588, 9.152, 18.654], [0.52, 10.182, 22.624], [7.661, 6.378, 15.67], [4.222, 0.022, 17.243], [7.616, 3.819, 18.187], [2.267, 0.007, 20.804], [0.518, 1.123, 21.098], [2.268, 3.787, 22.201], [3.885, 10.105, 15.282], [5.772, 7.786, 20.608], [0.718, 5.5, 17.022], [5.772, 9.518, 14.358], [0.753, 2.056, 14.704], [2.249, 9.307, 14.139], [3.457, 5.518, 14.906], [5.823, 0.62, 13.062], [1.096, 4.326, 14.778], [9.302, 3.71, 12.191], [5.891, 9.304, 16.799], [4.131, 6.602, 18.822]]}, "structure_after_r2SCAN": {"cell_angstrom": [10.5, 10.5, 28.0], "elements": "O O O O O O Si O O O O Si O Si O O O O O O Si Si O O O Si O O Si Si O O Si O O O Si Si O O O Si O Si O Si O O O O O Si Si Si O O Si Si O Si O Si O Si O O O Si O O O Si O O O Hf O O O Hf Hf Hf O O O Hf Hf O O O O O O O O O O O Hf O O Hf O Hf O Hf O O Hf Hf O O Hf O O Hf Hf Hf O O O O O Hf Hf Hf O O O O O O Hf O O O Hf Hf O O Hf Hf O O Dy Dy Dy Dy O O O O O O", "tags": "1000110101101101010001000110101111010011010010111001100011011011001000101211222212112122121222211111122121122121211221122221211112122112111222121111111111", "positions_angstrom": [[2.209, 7.141, 16.367], [0.661, 9.747, 8.345], [6.392, 0.08, 6.081], [7.056, 6.276, 7.97], [7.216, 10.099, 11.216], [6.557, 4.357, 9.735], [3.548, 4.322, 8.592], [0.666, 2.098, 11.035], [1.014, 5.761, 5.722], [2.649, 8.376, 10.05], [8.25, 4.683, 14.484], [2.032, 4.522, 6.021], [3.976, 6.646, 11.789], [6.139, 9.696, 9.994], [0.21, 8.219, 6.227], [8.909, 2.382, 9.726], [8.786, 9.761, 7.07], [3.404, 5.348, 9.788], [6.623, 9.384, 8.495], [3.448, 2.837, 9.24], [7.683, 5.137, 8.901], [3.832, 8.15, 11.18], [4.848, 4.446, 7.623], [6.923, 8.059, 6.145], [3.56, 4.6, 5.37], [10.293, 5.934, 9.656], [4.791, 4.072, 11.653], [0.083, 6.417, 8.134], [1.821, 9.707, 9.541], [8.781, 2.547, 8.095], [9.104, 9.375, 16.379], [2.362, 4.596, 12.227], [0.589, 0.735, 11.909], [1.708, 0.896, 13.08], [0.452, 0.403, 5.967], [1.462, 6.721, 13.366], [10.4, 6.648, 6.524], [6.131, 1.59, 6.648], [0.22, 4.39, 9.944], [9.446, 6.14, 12.769], [1.228, 3.154, 5.572], [2.1, 5.218, 13.712], [7.602, 1.926, 7.207], [0.953, 1.858, 6.534], [0.442, 6.9, 10.798], [5.069, 4.354, 6.016], [8.686, 5.918, 9.909], [5.257, 8.43, 10.448], [6.88, 2.443, 11.499], [2.431, 1.623, 7.143], [10.278, 2.245, 7.588], [10.01, 3.135, 10.696], [6.244, 0.966, 11.58], [3.51, 1.493, 8.335], [5.62, 2.829, 5.696], [5.017, 1.381, 7.801], [8.588, 4.796, 12.906], [6.335, 3.93, 11.278], [8.871, 6.285, 6.037], [3.626, 5.14, 11.372], [0.959, 10.074, 10.862], [7.275, 6.494, 6.379], [7.158, 4.973, 12.19], [0.178, 7.086, 12.398], [2.263, 4.556, 7.633], [8.531, 4.134, 7.963], [5.377, 0.637, 10.21], [10.399, 9.663, 6.9], [6.222, 5.468, 5.624], [3.064, 0.186, 9.144], [9.689, 0.676, 12.766], [7.186, 9.444, 6.96], [2.136, 9.816, 16.806], [3.89, 10.293, 22.166], [5.763, 6.75, 16.262], [9.091, 7.976, 18.075], [9.126, 2.647, 20.164], [7.386, 7.853, 22.12], [7.392, 10.296, 22.168], [5.637, 3.894, 21.748], [5.812, 2.853, 17.989], [7.389, 1.236, 20.643], [0.282, 9.192, 18.365], [4.047, 9.241, 18.298], [3.888, 2.6, 22.115], [0.291, 0.133, 16.979], [3.892, 6.481, 20.642], [9.139, 0.117, 20.354], [10.399, 8.564, 12.938], [3.887, 5.044, 22.174], [7.489, 0.127, 14.666], [2.132, 2.64, 20.163], [0.392, 5.04, 22.178], [9.134, 7.894, 20.163], [5.641, 0.118, 20.351], [7.454, 1.405, 18.516], [9.12, 6.709, 16.409], [5.74, 1.423, 16.604], [1.939, 2.827, 17.987], [7.392, 6.777, 18.55], [0.102, 3.898, 17.754], [5.642, 9.146, 21.74], [5.635, 2.644, 20.16], [3.911, 5.71, 16.515], [7.387, 5.045, 22.178], [9.024, 2.794, 18.072], [1.6, 1.839, 16.277], [0.382, 2.598, 22.119], [9.136, 3.895, 21.753], [5.768, 8.002, 18.034], [5.641, 5.365, 20.358], [3.756, 1.713, 18.338], [7.389, 6.484, 20.648], [0.417, 6.727, 18.481], [3.676, 8.996, 12.541], [2.143, 9.142, 21.741], [0.393, 6.478, 20.646], [7.41, 0.178, 16.756], [0.304, 10.368, 14.938], [2.148, 7.89, 20.156], [7.382, 2.602, 22.121], [3.896, 7.851, 22.114], [9.14, 5.368, 20.366], [2.164, 8.194, 18.08], [3.889, 1.232, 20.641], [9.083, 9.616, 14.159], [9.207, 1.566, 16.434], [4.926, 4.11, 16.879], [0.372, 1.461, 18.567], [0.398, 7.849, 22.112], [7.631, 7.952, 14.234], [2.141, 5.362, 20.356], [9.14, 9.147, 21.746], [2.432, 4.58, 17.284], [7.436, 9.26, 18.253], [0.39, 10.289, 22.171], [7.534, 6.368, 15.365], [4.078, 0.146, 16.856], [7.494, 3.908, 17.694], [2.137, 0.114, 20.352], [0.388, 1.23, 20.645], [2.138, 3.894, 21.748], [3.83, 10.239, 14.934], [5.642, 7.893, 20.156], [0.578, 5.601, 16.557], [5.628, 9.51, 14.011], [0.412, 2.133, 14.47], [2.12, 9.39, 14.066], [3.434, 5.423, 14.565], [5.491, 0.776, 12.931], [0.977, 4.353, 14.514], [9.411, 3.588, 12.174], [5.762, 9.404, 16.402], [3.971, 6.718, 18.406]]}, "notes_on_the_results": {"known_limit": "Where our DFT code holds a lanthanide's 4f shell in the core, it uses pslibrary's PAW files with an added f projector. That projector was set by agreement with VASP, so a repeat in VASP isn't wholly independent. "}, "run_times": ["melt and quench of 2 cells with the learned potential PET-MAD, 64 runs (154 atoms): 2,453 to 8,651 s each on 4 vCPUs (AMD EPYC, Intel Xeon).", "r²SCAN relaxation in our DFT code, 128 runs (154 atoms): 119 to 1,497 s each on 16 vCPUs (AMD EPYC, Intel Xeon).", "HSE06 single point in our DFT code, 4 runs (154 atoms): 420 to 805 s each on 16 vCPUs (AMD EPYC, Intel Xeon)."]}